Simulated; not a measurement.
{"formula": "BaMg2O3", "space_group": "Immm", "property": "Seebeck coefficient against doping and temperature", "of": {"carriers": "holes"}, "method": {"name": "Boltzmann equation at a constant relaxation time, on HSE06's bands with spin–orbit coupling, as our own script fitted them to its levels and r²SCAN's", "program": "The DFT code and BoltzTraP2 26.3.1"}, "notes": ["BoltzTraP2 interpolated the bands from 328 k-points that symmetry leaves distinct, and misses further points near the edges by about 1 meV.", "Each mass is that of one parabolic band with as many holes and the same conductivity or Seebeck coefficient.", "The values without an axis are for grains of all orientations side by side.", "While one sign of carrier conducts, the coefficient depends on how the relaxation time changes with energy, and not on its length. The second set of values has scattering in proportion to the density of states, which in doped crystals missed measurements by more, nearly always falling short, and sometimes had the wrong sign.", "Doping only moves the Fermi level in the static crystal's bands, which is crude at 10²¹ per cm³. Phonon drag and polarons are left out, and whether the crystal can be so doped or so heated isn't calculated.", "The remaining notes are on the crystal's structure and ground state.", "The gap in r²SCAN is typically 20 to 30% too narrow, by our tests."], "caution": "Some of these results are doubtful; see the notes after them.", "structure": {"cell": {"a": 3.593, "b": 4.175, "c": 10.579}, "sites": [["Ba", "2a", 0, 0, 0], ["Mg", "4i", 0, 0, 0.3089], ["O", "2c", 0.5, 0.5, 0], ["O", "4j", 0.5, 0, 0.2163]], "relaxed_in": "r²SCAN", "starting_structure": "a calculated one from the Open Quantum Materials Database"}, "values": {"net_doping_per_cm3": [1e+18, 1e+19, 1e+20, 1e+21], "seebeck_coefficient_microvolt_per_K": {"300 K": [514, 319, 146, 96], "600 K": [670, 473, 290, 174], "900 K": [789, 592, 399, 236]}, "seebeck_coefficient_with_scattering_by_density_of_states_microvolt_per_K": {"300 K": [450, 256, 86, -28], "600 K": [555, 358, 168, 24], "900 K": [638, 440, 246, 81]}, "seebeck_coefficient_by_axis_microvolt_per_K": {"a": {"300 K": [524, 328, 157, 113], "600 K": [696, 499, 316, 191], "900 K": [811, 613, 419, 248]}, "b": {"300 K": [508, 312, 138, 88], "600 K": [656, 459, 276, 168], "900 K": [781, 584, 392, 234]}, "c": {"300 K": [526, 330, 158, 85], "600 K": [673, 476, 290, 158], "900 K": [771, 573, 379, 209]}}, "conductivity_over_relaxation_time_1e18_per_ohm_m_s": {"300 K": [0.026, 0.26, 2.4, 16], "600 K": [0.019, 0.19, 1.8, 14], "900 K": [0.015, 0.15, 1.4, 13]}, "conductivity_over_relaxation_time_by_axis_1e18_per_ohm_m_s": {"a": {"300 K": [0.019, 0.19, 1.8, 15], "600 K": [0.017, 0.17, 1.6, 14], "900 K": [0.014, 0.14, 1.4, 13]}, "b": {"300 K": [0.048, 0.48, 4.2, 24], "600 K": [0.033, 0.32, 3.0, 22], "900 K": [0.023, 0.23, 2.3, 19]}, "c": {"300 K": [0.011, 0.11, 1.1, 8.0], "600 K": [0.0088, 0.088, 0.84, 6.6], "900 K": [0.0064, 0.064, 0.63, 5.4]}}, "fermi_level_below_the_valence_band_top_eV": {"300 K": [-0.09, -0.03, 0.05, 0.19], "600 K": [-0.25, -0.13, -0.01, 0.15], "900 K": [-0.47, -0.29, -0.11, 0.09]}, "conductivity_mass_in_electron_masses": {"300 K": [1.1, 1.1, 1.2, 1.8], "600 K": [1.5, 1.5, 1.5, 2.0], "900 K": [1.9, 1.9, 2.0, 2.2]}, "seebeck_mass_in_electron_masses": {"300 K": [1.2, 1.2, 1.3, 3.4], "600 K": [2.0, 2.0, 2.2, 3.8], "900 K": [3.3, 3.3, 3.4, 4.3]}, "highest_power_factor_over_relaxation_time_1e10_W_per_m_K2_s": {"300 K": 14, "600 K": 43, "900 K": 70}, "doping_at_that_power_factor_per_cm3": {"300 K": 1e+21, "600 K": 1e+21, "900 K": 1e+21}, "seebeck_coefficient_at_that_power_factor_microvolt_per_K": {"300 K": 96, "600 K": 174, "900 K": 236}, "with_a_coefficient_of_at_least_100_microvolt_per_K": {"highest_power_factor_over_relaxation_time_1e10_W_per_m_K2_s": {"300 K": 5.6}, "doping_at_that_power_factor_per_cm3": {"300 K": 3e+20}, "seebeck_coefficient_at_that_power_factor_microvolt_per_K": {"300 K": 101}}, "gap_of_these_bands_eV": 4.71}, "ground_state": {"method": "r²SCAN", "program": "dft", "energy_above_hull_meV_per_atom": 46, "magnetic_order": "none"}, "notes_on_the_results": {"notes": ["The bands are r²SCAN's, corrected by a fit to HSE06's own levels at 69 k-points. Near the edges the fit misses a point that is left out of it by about 2 meV, on average.", "The bands have a gap of 4.71 eV, against a gap of 3.75 eV in r²SCAN with spin–orbit coupling.", "Within 0.3 eV of their top, the valence bands have maxima at Γ (one valley) and at the zone-boundary point k = (0.5, 0.5, 0) (2 valleys, 0.20 eV lower). Here k is in the reciprocal axes of the conventional cell. Valleys with a barrier of under 15 meV between them count as one.", "The highest power factor is sought among the dopings of 10¹⁷ to 10²¹ per cm³ that give the coefficient the carriers' own sign, and leave the Fermi level within 0.5 eV of the gap. At 300, 600 and 900 K it is still rising at one of those limits. At 300 K its coefficient is under 100 μV/K in size, so the carriers' own conduction of heat would leave a poor thermoelectric."], "on_the_method": {"known_error": "In our only tests with gaps over 1 eV in r²SCAN, on three oxides and TiCoSb, whose gaps reach 2.2 eV, it fell short of all 14 measured coefficients, typically by a third."}}, "run_times": {"this_property": ["r²SCAN+SOC single point with band energies, 3 runs (6 atoms, 128 k-points): from 7 s (bands at 59 k-points) to 16 s (bands at 216 k-points) on 16 vCPUs (AMD EPYC), summing to 33 s.", "r²SCAN+SOC single point with band energies (6 atoms, 128 k-points, bands at 21 k-points): 13 s on 4 vCPUs (AMD EPYC).", "Gaussian-process model of a hybrid's correction to the bands, 3 runs: 2 s each on 4 vCPUs (Intel Xeon), summing to 6 s.", "HSE06+SOC single point with band energies, 2 runs (6 atoms, 72 k-points, light settings): 41 s (bands at 28 k-points) and 48 s (bands at 20 k-points) on 16 vCPUs (AMD EPYC).", "BoltzTraP2, band interpolation and Boltzmann transport (6 atoms, 6 bands, 328 irreducible k-points): 7 s on 4 vCPUs (Intel Xeon).", "BoltzTraP2, band interpolation and search for valleys (6 atoms, 6 bands, 328 irreducible k-points): 4 s on 4 vCPUs (Intel Xeon).", "Together these used 35 vCPU-minutes."]}}